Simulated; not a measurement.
{"formula": "Zr2Si0.5Ni0.5", "space_group": "I4/mcm", "property": "random alloy", "of": {"alloy": "Zr2Si1-xNix", "x": 0.5}, "method": {"name": "r²SCAN on a special quasirandom cell of 60 atoms, at 0 K and without the entropy of mixing", "program": "The DFT code, and icet 4.0 for the arrangement", "known_error": "We have no test on such alloys, and in our tests on eight alloys of two metals, the mixing energy missed the measured or fitted one by 17 meV per atom on average, and by 48 in Cu–Au."}, "notes": ["The distances are means over each shared site's 10 nearest atoms.", "The formation energy is relative to ω-Zr (lower in r²SCAN than its usual form), ferromagnetic fcc Ni and diamond Si."], "caution": "Some of these results are doubtful; see the notes after them.", "values": {"mixing_energy_meV_per_atom": 44.6, "interaction_parameter_eV_per_shared_site": 0.535, "formation_energy_eV_per_atom": -0.521, "net_spin_moment_μB_per_atom": 0.0, "density_g_per_cm3": 6.6, "volume_Å3_per_atom": 18.94, "volume_above_vegards_law_percent": 0.5, "mean_nearest_neighbour_distances_Å": {"Zr–Si": 2.81, "Zr–Ni": 2.79, "Si–Si": 2.72, "Si–Ni": 2.62, "Ni–Ni": 2.56}}, "structure": {"cell": {"a": 6.576, "c": 5.255}, "sites": [["Zr", "8h", 0.1597, 0.6597, 0], [{"Si": 0.5, "Ni": 0.5}, "4a", 0, 0, 0.25]], "relaxed_in": "r²SCAN", "starting_structure": "one between the relaxed Zr2Si and Zr2Ni, both begun in the structure of Zr2Si, which is a measured one from the Crystallography Open Database"}, "ground_state": {"method": "r²SCAN", "program": "dft", "energy_above_hull_meV_per_atom": 45}, "notes_on_the_results": {"notes": ["The mixing energy takes the end members on the cell's own k-points, and would be 44.6 meV per atom with them on their usual meshes. In our tests on small cells of metals, the k-points left errors of up to 4 meV per atom in the mixing energy.", "Neither end member was found to have moments, and the cell was started with parallel spins on Ni. Another cell, which was started without spin, gave a mixing energy of 44.6 meV per atom, at x = 0.5. No other start was tried, so a lower state may exist.", "The cell ended with next to no moment.", "The structure is the supercell's average, in Zr2Si's symmetry, and the atoms lie up to 0.11 Å from its sites. A learned potential took the relaxation's first steps, and DFT finished it.", "Another structure of this formula, one from Alexandria in space group I422, lies 3 meV per atom below the crystal, which counts as a tie, and has nearly the same volume."]}, "run_times": {"this_property": ["r²SCAN single point, 6 runs (6 atoms): from 5 s (96 k-points, spin-polarised) to 32 s (1,000 k-points) on 4 vCPUs, summing to 1.8 min.", "r²SCAN relaxation (6 atoms, 7×7×7 k-mesh, 5 steps): 6 s on 4 vCPUs (AMD EPYC).", "r²SCAN relaxation (6 atoms, 768 k-points, 4 steps): 5 s on 16 vCPUs (AMD EPYC).", "r²SCAN single point with band energies (6 atoms, 360 k-points, bands at 216 k-points): 8 s on 4 vCPUs (Intel Xeon).", "The learned potential PET-OMat, first guess at the structure, which DFT may not use (6 atoms): 12 s on 4 vCPUs (AMD EPYC).", "r²SCAN single point, 18 runs: from 7 s (6 atoms, 7×7×7 k-mesh, light settings) to 48 s (6 atoms, 1,000 k-points) on 4 vCPUs (AMD EPYC), summing to 5.2 min.", "r²SCAN single point, 2 runs (60 atoms, 100 k-points): 4.1 to 4.3 min each on 16 vCPUs (AMD EPYC).", "r²SCAN relaxation (6 atoms, 7×7×7 k-mesh, 6 steps): 13 s on 4 vCPUs (AMD EPYC).", "r²SCAN relaxation, 3 runs (60 atoms, 48 k-points, 5 steps): from 4.0 min to 17 min (spin-polarised) on 16 vCPUs (AMD EPYC), summing to 37 min.", "r²SCAN single point with band energies (6 atoms, 8×8×8 k-mesh, bands at 216 k-points): 12 s on 4 vCPUs (AMD EPYC).", "The learned potential PET-OMat, relaxations of the shaken end members, with the choice of their supercell (60 atoms): 25 s on 4 vCPUs (AMD EPYC).", "icet and the learned potential PET-OMat, search for a special quasirandom structure, and its relaxation to start DFT from (60 atoms): 74 s on 4 vCPUs (AMD EPYC).", "Together these used 13 vCPU-hours.", "Its runs, timed or not, include those on its pure end members."]}}